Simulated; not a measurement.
{"formula": "FeCo2B", "space_group": "Pnma", "property": "magnetocrystalline anisotropy and orbital moments", "method": {"name": "r²SCAN with spin–orbit coupling, in the projected form, by second variation, summed by tetrahedra, without the spins' canting", "program": "dft", "known_error": "On 20 ferromagnetic metals in our tests, given their measured structures and orders, it had the measured easy direction for 16 and the anisotropy constant within a factor of two for 10, but another order can reverse its sign. r²SCAN has no unique form for spins that can tilt. On 60 random magnets with small cells, in the DFT code but with smearing, older PAW data and coarser k-meshes, the spin–orbit part in its multicollinear form, which we trust less, differed from the projected form's by a median of 21%, and had the other sign for 6."}, "notes": ["The anisotropy field is 2K/M, the magnetic hardness is √(K/μ₀M²), and the bound on the energy product is for a coercivity as large as that field.", "The anisotropy is for 0 K, and includes the dipolar energy. We haven't tested the orbital moments against measurements.", "The remaining notes are on the crystal's structure and ground state.", "r²SCAN puts the magnetic metals Cr, Fe and Co too low in energy beside many of their compounds, so one that has been made can seem unstable, most of all where that element is among its competing phases.", "r²SCAN can give a metal moments that are too large, or that the real one lacks, and can choose the wrong order."], "values": {"anisotropy_constant_MJ_per_m3": 0.95, "anisotropy_energy_meV_per_magnetic_atom": 0.075, "easy_axis": "c", "hard_axis": "a", "direction_is_clear_of_the_k_point_error": true, "anisotropy_field_T": 1.4, "magnetic_hardness_parameter": 0.64, "bound_on_the_energy_product_kJ_per_m3": 581, "spin_magnetisation_T": 1.71, "orbital_moments_μB": {"spins along c": {"Fe": 0.057, "Co": 0.056, "B": -0.002}, "spins along b": {"Fe": 0.052, "Co": 0.057, "B": -0.002}}}, "structure": {"cell": {"a": 5.255, "b": 6.524, "c": 4.44}, "sites": [["Fe", "4c", 0.0196, 0.25, 0.1228], ["Co", "8d", 0.1786, 0.0523, 0.656], ["B", "4c", 0.3886, 0.25, 0.9202]], "relaxed_in": "r²SCAN", "starting_structure": "a calculated one from the Materials Project"}, "ground_state": {"method": "r²SCAN", "program": "dft", "energy_above_hull_meV_per_atom": 74, "magnetic_order": "ferromagnetic"}, "notes_on_the_results": {"notes": ["Spin–orbit coupling is added to the collinear state by second variation. In r²SCAN the spin moments within atomic spheres are Fe 2.80, Co 1.52, B −0.11 μB. The magnetic atoms are taken to be those of Fe and Co.", "The easiest direction is c. Spins along b cost 0.075 meV per magnetic atom more, and along a, the hardest, 0.087. The barrier between the first two is K = 0.95 MJ/m³, to within about 0.10 from the k-points and how they are summed.", "In meV per magnetic atom, the energy along b less that along c is made of +0.065 from spin–orbit coupling in second variation with smearing, +0.015 from removing the smearing and −0.005 from the dipolar fields between the atoms (without a sample's shape). Half the change in each element's spin–orbit energy is Fe −0.013, Co +0.077, B +0.000. That splits what two elements cause together equally between them, and would add up to the first part if second order were exact.", "Orbital moments are means over a site's atoms, projected on orthogonalised (Löwdin) atomic orbitals, in second variation, and positive where parallel to the atom's spin.", "The dipolar part is summed over the spin density of the run without spin–orbit coupling. It leaves out each atom's field on itself, taking an atom to be all the points that lie nearest to it.", "In its projected form, r²SCAN sees the spin density only along the direction that is being tested, so a tilt of the spins away from that direction has no exchange field. Symmetry lets the spins cant when they lie along some of these directions. The projected form leaves out the energy of that canting, which can exceed the whole anisotropy, and reverse its sign.", "The finest k-mesh has 8,748 points. The directions' energies are summed on it by tetrahedra, which have no smearing but converge more slowly with the k-mesh. The density, the spin and orbital moments and the elements' shares have a Gaussian smearing of 0.1 eV. The PAW data and the cutoff, of 561 eV, are the defaults of the DFT code."]}, "run_times": {"this_property": ["r²SCAN single point (16 atoms, 324 k-points, spin-polarised): 31 s on 8 vCPUs (Intel Xeon).", "NumPy and SciPy, dipolar sum over the spin density: 6 s on 8 vCPUs (Intel Xeon).", "r²SCAN single point with force-theorem magnetic anisotropy, continued from the converged state, 2 runs (16 atoms, 324 k-points, spin-polarised): 5.6 min (2,592-point k-mesh for the non-self-consistent bands) and 11 min (8,748-point k-mesh for the non-self-consistent bands) on 8 vCPUs (Intel Xeon).", "Together these used 2.4 vCPU-hours."]}}